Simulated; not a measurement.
{"formula": "ZrNbFe", "space_group": "Amm2", "property": "altermagnetism and spin splitting", "method": {"name": "r²SCAN", "program": "dft", "known_error": "Its classing of a given order agreed with a second analysis for all 137 antiferromagnets in our tests, so it is as sure as the calculated order and structure."}, "notes": ["The remaining notes are on the crystal's structure and ground state.", "r²SCAN puts the magnetic metals Cr, Fe and Co too low in energy beside many of their compounds, so one that has been made can seem unstable, most of all where that element is among its competing phases.", "r²SCAN can give a metal moments that are too large, or that the real one lacks, and can choose the wrong order."], "caution": "The crystal's structure or ground state is in some doubt; see the notes after the results.", "values": {"is_altermagnet": false, "largest_spin_moment_within_a_sphere_μB": 2.55}, "structure": {"cell": {"a": 8.633, "b": 5.361, "c": 9.103}, "sites": [["Zr", "4c", 0.1977, 0, 0], ["Zr", "4c", 0.3231, 0, 0.3321], ["Nb", "4c", 0.2608, 0, 0.6606], ["Nb", "4d", 0, 0.2411, 0.2592], ["Fe", "2a", 0, 0, 0.5054], ["Fe", "2b", 0.5, 0, 0.8408], ["Fe", "4e", 0.5, 0.2383, 0.0801]], "relaxed_in": "r²SCAN", "starting_structure": "a guess, made by putting other elements into another crystal's structure, and relaxing or resizing it with learned potentials"}, "ground_state": {"method": "r²SCAN", "program": "dft", "energy_above_hull_meV_per_atom": 89, "magnetic_order": "antiferromagnetic", "kind_of_order_is_decided_in_this_method": false}, "notes_on_the_results": {"notes": ["In the calculated order, spins are parallel out to 4.55 Å, and opposed in half of the Fe1–Fe3 pairs at 4.59 Å and in none of the Fe2–Fe3 pairs at 4.62 Å. An element's sites are numbered as they come in the structure. The real crystal's pattern can be another.", "It isn't an altermagnet, since a translation takes one spin's atoms to the other's, which makes the two spins' bands the same at every k-point. None of the orders that were searched is one.", "The remaining notes are on the crystal's structure and ground state.", "The magnetic order is undecided, since the lowest states are too close to rank with confidence.", "In its magnetic order, a distortion shifts atoms by up to 0.01 Å, which is averaged out in the structure that is given."]}}